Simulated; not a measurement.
{"formula": "C6H14N4", "space_group": "C2/c", "property": "lattice thermal conductivity", "of": {"temperature_K": 600}, "method": {"name": "the phonons' Boltzmann equation with three-phonon, four-phonon and isotope scattering, and wave-like tunnelling between branches, on forces from r²SCAN+rVV10", "program": "The DFT code, phono3py 4.13 and FourPhonon 1.3, with our own scripts for the force constants", "known_error": "In our tests near 300 K, some in PBEsol, crystals that were too anharmonic for this method or had imaginary modes came out at 0.3 to 4 times the measured value."}, "notes": ["An element's sites are numbered in the order in which the structure lists them.", "Wavevectors q are in the reciprocal axes of the conventional cell.", "The remaining notes are on the crystal's structure and ground state.", "In a crystal of molecules, the gap in r²SCAN+rVV10 was typically 35 to 45% narrower than by G₀W₀ in our tests."], "caution": "Some of these results are doubtful; see the notes after them.", "structure": {"cell": {"a": 10.666, "b": 10.225, "c": 8.696, "beta": 124.83}, "sites": [["C", "8f", 0.1052, 0.1167, 0.4773], ["C", "8f", 0.1585, 0.4621, 0.2281], ["C", "8f", 0.1787, 0.1966, 0.7812], ["H", "8f", -0.004, 0.1615, 0.4309], ["H", "8f", 0.0846, 0.0176, 0.421], ["H", "8f", 0.059, 0.3974, 0.1667], ["H", "8f", 0.0726, 0.2526, 0.7017], ["H", "8f", 0.1573, 0.1731, 0.4198], ["H", "8f", 0.1453, 0.4809, 0.6134], ["H", "8f", 0.1615, 0.4724, 0.829], ["N", "8f", 0.2013, 0.1121, 0.6796], ["N", "8f", 0.2243, 0.293, 0.039]], "relaxed_in": "r²SCAN+rVV10", "starting_structure": "a measured one from the Crystallography Open Database"}, "values": {"conductivity_W_per_m_K": null}, "ground_state": {"method": "r²SCAN+rVV10", "program": "dft", "energy_above_hull_meV_per_atom": 200, "magnetic_order": "none"}, "notes_on_the_results": {"notes": ["The conductivity isn't settled, since at 600 K the calculated widths of its phonons are on average 68.1% of their frequencies, counting none as over 100%, and we trust this perturbation theory only up to 8%. Without four-phonon scattering, whose calculated rates are unsure once they are so high, the mean width would be 16.3%. The fitted force constants give no imaginary phonon.", "Much of the heat would pass by tunnelling between modes, which this method overestimates in a crystal of weakly bound layers, chains or molecules. The solution itself came to 8.64 W/(m K), as a mean over directions. That and the figures below may be far off, and count as no values. In our tests, crystals that were too anharmonic mostly came out at 0.4 to 0.9 times their measured conductivities, but CuI at 4 times. The force constants were fitted to the forces in 70 randomly displaced supercells, with Born charges found by perturbation theory with r²SCAN.", "By direction, the solution came to 9.31 W/(m K) along a, 8.98 along b and 7.87 along c, and its principal values are 7.56, 8.98 and 9.37. The lowest lies 11° from the normal to a and b. The lowest isn't settled, since much of it is tunnelling between modes, which this method overestimates across weakly bound layers or chains. The middle principal value, 8.98, may be too high, since 100% of it is tunnelling between modes, which this method overestimates across weakly bound chains or molecules.", "The heat capacity is 2.85 MJ/(m³ K). In displacements as large as classical thermal motion's, the cubic forces are 18% of the harmonic ones. The strongest bonds set that figure, which says little of a loosely held atom. Over all the modes, most of which carry little heat, the phonons' widths are on average 68.1% of their frequencies, and would be 16.3% without four-phonon scattering. Four-phonon collisions make 70% of the scattering of those that carry the heat.", "Half of the heat is carried by phonons below 48 cm⁻¹, and nine tenths below 976, in a spectrum that reaches 3108 and whose widest gap runs from 1666 to 2952. Half is carried by free paths of over 0.10 nm, in modes that hold 1.4% of the heat capacity. Half is carried by phonons that are faster than 1.7 km/s, and half by those that live longer than 0.08 ps. These medians follow whichever modes still carry the heat, so more scattering can raise them.", "By frequency, in steps of 200 cm⁻¹ from zero, the shares of the heat are 67, 5, 5, 10, 4, 2, 1 and 1%, with 5% above 1600. By branch, counted from the lowest at each wavevector, the first 6 carry 12, 15, 28, 2, 2 and 1%, and the other 138 together 41%.", "These are the 8 modes with the largest shares of the heat on this mesh of 90 wavevectors, each with its number of equivalent wavevectors, its frequency, speed and lifetime, and their joint share: branch 3 at q = (1/3, 0, −1/5), ×2, 38 cm⁻¹, 3.1 km/s, 0.41 ps, 20.2%; branch 1 at q = (1/3, 0, −1/5), ×2, 21 cm⁻¹, 2.5 km/s, 0.12 ps, 3.6%; branch 2 at q = (1/3, 1/3, −1/5), ×4, 32 cm⁻¹, 2.3 km/s, 0.07 ps, 3.2%; branch 2 at q = (0, 1/3, 0), ×2, 28 cm⁻¹, 1.7 km/s, 0.20 ps, 3.0%; branch 3 at q = (0, 1/3, 0), ×2, 36 cm⁻¹, 3.1 km/s, 0.06 ps, 3.0%; branch 2 at q = (2/3, 0, −1/5), ×2, 44 cm⁻¹, 2.6 km/s, 0.08 ps, 1.9%; branch 1 at q = (2/3, 0, −1/5), ×2, 35 cm⁻¹, 2.1 km/s, 0.10 ps, 1.6%; branch 3 at q = (0, 0, 1/5), ×2, 54 cm⁻¹, 4.3 km/s, 0.02 ps, 1.3%. The modes nearest Γ also stand for the longer waves that the mesh misses, so their shares, and those of the lowest frequencies, depend on the mesh. The four-phonon rates are sampled at random, so the lifetime and share of a mode that is scattered mostly that way can be far off.", "It would be 1% higher without four-phonon scattering, the same with one isotope of each element, and the same by relaxation times, which treat every collision as resisting the flow. Tunnelling between modes gives 100% of it, or 8.6 W/(m K), which is left out of the shares of the heat above. In grains of 100 nm, whose walls scatter every phonon, it is 8.64 W/(m K), or 100% as much. That includes 8.6 W/(m K) of tunnelling, which was calculated again with the walls' scattering added to the modes' widths. Of the heat in those grains, tunnelling aside, half is carried below 48 cm⁻¹ and nine tenths below 976, and the lowest three branches carry 54%. Tunnelling isn't calculated again for the mean values without four-phonon scattering and with one isotope of each element, but is held at 8.6 W/(m K).", "By the fitted force constants, the lowest optical mode at Γ is 60 cm⁻¹, with 59% of its kinetic energy on C (50% on C2) and 35% on H (14% on H3 and 12% on H6); and the lowest mode of the waves that double the cell, at q = (1/2, 1/2, 0), is 24 cm⁻¹, with 55% of its kinetic energy on C (31% on C2 and 13% on C1), 31% on N (17% on N1 and 13% on N2) and 15% on H. Under 40 cm⁻¹ the fit can be off by tens of cm⁻¹, and can hide a weak instability. A mode can be low because its atoms are heavy, so these shares needn't show which atom is held most loosely.", "At 600 K its phonons are strongly damped. Heat then also shifts their frequencies, which is left out, and can change the value by a third or more. The widths and the four-phonon share may be too high, and the conductivity too low, since the crystal has stiff bonds, with phonons up to 3108 cm⁻¹, and where such bonds swing, as in a molecular ion, this method can overstate four-phonon scattering. Hydrogen's zero-point motion is large, and its effect on the force constants is left out. In our test, r²SCAN gave LiH 1.5 times its measured conductivity, and NaH 3 times a pressed pellet's.", "In its harmonic spectrum, by frozen waves, a mode at Γ or on the zone's boundary is too soft, beside the calculation's noise, to be sure of its frequency or that it's real.", "The remaining notes are on the crystal's structure and ground state.", "Its volume ends 7% smaller and its cell's b ends 6% shorter than in the measured structure from which it began. The calculation leaves out thermal and zero-point expansion."]}, "run_times": {"this_property": ["Drawing of randomly displaced supercells: 10 s on 4 vCPUs (AMD EPYC).", "r²SCAN+rVV10 single point, 74 runs: from 4 s (144 atoms, 4 k-points) to 53 s (240 atoms, 4 k-points) on 16 vCPUs, summing to 17 min.", "r²SCAN DFPT permittivity and Born charges with their ground state (48 atoms, 3×3×3 k-mesh, further k-points of its own for the field's response): 15 s on 16 vCPUs (Intel Xeon).", "phono3py and FourPhonon, phonon Boltzmann transport with three-phonon scattering and randomly sampled four-phonon processes, after a fit of force constants to given forces (48 atoms, 90 three-phonon q-points): 41 min on 16 vCPUs (AMD EPYC).", "Together these used 16 vCPU-hours."]}}